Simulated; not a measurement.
{"formula": "Sr2Cu2Ga3", "space_group": "C2/m", "property": "electric field gradients and quadrupole couplings", "method": {"name": "r²SCAN", "program": "dft", "known_error": "In our tests on 74 crystals, 83 quadrupole couplings of various elements lay typically 10% from the measured ones, and within 25% four times in five, though small ones can be far off."}, "notes": ["The gradients are for atoms at rest. Vzz is the tensor's principal value of largest size. A coupling is the size of eQVzz/h, for the isotope's tabulated quadrupole moment Q (Stone, IAEA, INDC(NDS)-0833, 2021). A site's number counts its element's sites in the structure's order."], "caution": "Some of these results are doubtful; see the notes after them.", "values": {"sites": {"Sr": {"Vzz_1e21_V_per_m2": -4.03, "asymmetry": 0.38, "isotope": "87Sr", "quadrupole_coupling_size_MHz": 29.7, "highest_NQR_line_MHz": 4.9}, "Cu": {"Vzz_1e21_V_per_m2": 5.08, "asymmetry": 0.39, "Vzz_axis": "at 86° to its shortest bond (to Ga)", "isotope": "63Cu", "quadrupole_coupling_size_MHz": 27.0, "highest_NQR_line_MHz": 13.8}, "Ga1": {"Vzz_1e21_V_per_m2": 8.03, "asymmetry": 0.52, "isotope": "69Ga", "quadrupole_coupling_size_MHz": 33.2, "highest_NQR_line_MHz": 17.3}, "Ga2": {"Vzz_1e21_V_per_m2": 3.76, "asymmetry": 0.13, "isotope": "69Ga", "quadrupole_coupling_size_MHz": 15.5, "highest_NQR_line_MHz": 7.79}}}, "structure": {"cell": {"a": 11.642, "b": 4.204, "c": 6.768, "beta": 100.74}, "sites": [["Sr", "4i", 0.323, 0, 0.2752], ["Cu", "4i", 0.4254, 0, 0.8252], ["Ga", "2a", 0, 0, 0], ["Ga", "4i", 0.0675, 0, 0.3732]], "relaxed_in": "r²SCAN", "starting_structure": "a calculated one from the Alexandria database"}, "ground_state": {"method": "r²SCAN", "program": "dft", "energy_above_hull_meV_per_atom": 87, "magnetic_order": "none"}, "notes_on_the_results": {"notes": ["By Löwdin's projections, Cu's d orbitals hold 9.73 electrons, and dxy + dx²−y² − (dxz + dyz)/2 − dz² is −0.06, with z along the axis of Vzz. These counts move charge from anions to cations, so they compare only between sites with like neighbours, and to about 0.03 electron. A positive imbalance makes Vzz more positive, but uneven p orbitals, which aren't counted, often outweigh it.", "At Sr, Ga1 and Ga2, a coarser mesh of k-points may change the gradient by up to a quarter, or by 0.04 × 10²¹ V/m² where it is small."]}, "run_times": {"this_property": ["r²SCAN single point with electric field gradients, 2 runs (7 atoms): 38 s (1,280 k-points) and 50 s (2,880 k-points) on 16 vCPUs (Intel Xeon).", "r²SCAN single point (7 atoms, 576 k-points): 12 s on 16 vCPUs (AMD EPYC).", "Together these used 27 vCPU-minutes."]}}